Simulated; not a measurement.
{"formula": "CoInZrSe3", "space_group": "Cmcm", "property": "relaxed structure and formation energy", "method": {"name": "r²SCAN", "program": "dft", "known_error": "On compounds other than oxides and halides in our tests, it missed measured formation enthalpies by 0.06 eV per atom and volumes by 1.6% on average. Its competing phases and elements may have used any of our builds. Put on one zero, their energies agreed within 0.13 meV per atom in nine of ten, but about one magnetic run in fifty ended in another state."}, "notes": ["A learned potential took the relaxation's first steps, and DFT finished it. No distortion of lower symmetry was looked for, except any that an order of spins or orbitals brings, so the crystal may be unstable against one.", "The hull is built from a list of measured and predicted phases of these elements, in the same method. Most of those were relaxed by a learned potential and then loosely by DFT, which in a few left the potential's cell as it was.", "In our tests the cohesive energies of 22 transition metals missed by 0.4 eV per atom on average, and a compound carries its elements' errors in proportion.", "A label such as Se1 counts that element's sites, in the structure's order.", "Our list of phases has no other structure of this formula, so none was compared.", "Its gap is called direct or indirect in the zone of the magnetic cell, which is twice as large as the crystal's primitive cell and folds its bands.", "r²SCAN's large moments can open a gap in a chalcogenide or pnictide of Fe, Co or Ni that is really a metal, as FeSe is, though a real gap may also be over twice as wide.", "r²SCAN can choose the wrong magnetic order, or give one to a crystal that really has none.", "r²SCAN puts the magnetic metals Cr, Fe and Co too low in energy beside many of their compounds, so this crystal's energy above the hull may be too high."], "values": {"formation_energy_eV_per_atom": -0.911, "energy_above_hull_meV_per_atom": 105, "cohesive_energy_eV_per_atom": 4.31, "band_gap_eV": 0.29, "gap_is_direct": false, "least_direct_gap_eV": 0.39, "density_g_per_cm3": 5.95, "volume_Å3_per_atom": 23.33, "magnetic_order": "antiferromagnetic", "kind_of_order_is_decided_in_this_method": true, "net_moment_μB_per_formula_unit": 0.0, "dimensions_of_bonding": 3, "is_polar": false, "nearest_neighbours_Å": {"Co–Se": 2.38, "Zr–Se": 2.71, "In–Se": 3.2}, "neighbours": {"Co": "4 Se (2 at 2.38 and 2 at 2.46 Å) and 4 Zr at 3.23 Å [CoSe₄ tetrahedron, angles 101 to 115°]", "In": "8 Se (2 at 3.20, 4 at 3.33 and 2 at 3.47 Å)", "Zr": "6 Se (2 at 2.71 and 4 at 2.72 Å), 4 Co at 3.23 Å and 2 Zr at 3.80 Å [ZrSe₆ octahedron, angles 86 to 94°]", "Se1": "2 Co at 2.46 Å (101° apart), 2 Zr at 2.71 Å and 2 In at 3.20 Å", "Se2": "1 Co at 2.38 Å, 2 Zr at 2.72 Å and 3 In (2 at 3.33 and 1 at 3.47 Å)"}, "shortest_distances_of_other_pairs_Å": {"Co–In": 3.66, "Co–Co": 3.8, "In–In": 3.8}, "lowest_mixture_of_other_formulas": [{"formula": "ZrSe2", "space_group": "P-3m1", "share_of_atoms": 0.5, "formation_energy_eV_per_atom": -1.577, "structure_is_from": "the Materials Project"}, {"formula": "InSe", "space_group": "P6_3/mmc", "share_of_atoms": 0.333, "formation_energy_eV_per_atom": -0.682, "structure_is_from": "the Materials Project"}, {"formula": "Co", "share_of_atoms": 0.167}], "energy_above_that_mixture_meV_per_atom": 105}, "structure": {"cell": {"a": 3.798, "b": 14.534, "c": 10.143}, "sites": [["Co", "4c", 0, 0.4581, 0.25], ["In", "4c", 0, 0.7427, 0.25], ["Zr", "4a", 0, 0, 0], ["Se", "4c", 0, 0.0656, 0.25], ["Se", "8f", 0, 0.3705, 0.0513]], "relaxed_in": "r²SCAN", "before_relaxation": {"source": "a calculated one from the Open Quantum Materials Database", "space_group": "Cmcm", "cell": {"a": 3.731, "b": 14.616, "c": 10.012}, "sites": [["Co", "4c", 0, 0.4682, 0.25], ["In", "4c", 0, 0.7543, 0.25], ["Zr", "4a", 0, 0, 0], ["Se", "4c", 0, 0.0714, 0.25], ["Se", "8f", 0, 0.3697, 0.059]]}}, "notes_on_the_results": {"notes": ["Through its 4 Se, Co shares edges with 3 In and 4 Zr, and corners with 2 Co (Co–Se–Co 101°) and 4 In. Through its 8 Se, In shares faces with 2 In, edges with 3 Co, 4 In and 6 Zr, and corners with 4 Co and 4 Zr. Through its 6 Se, Zr shares edges with 4 Co, 6 In and 2 Zr, and corners with 4 In and 2 Zr (Zr–Se–Zr 139°).", "The formation energy is relative to ferromagnetic fcc Co (lower in r²SCAN than its usual form), tetragonal In, ω-Zr (lower in r²SCAN than its usual form) and trigonal Se."]}, "run_times": {"relaxation_and_ground_state": ["The learned potential PET-OMat, first guess at the structure, which DFT may not use (12 atoms): 14 s on 4 vCPUs (AMD EPYC).", "r²SCAN single point, 2 runs (12 atoms): 21 s (160 k-points, light settings) and 27 s (48 k-points, spin-polarised) on 4 vCPUs (Intel Xeon).", "r²SCAN single point, 10 runs (spin-polarised, light settings): from 18 s (12 atoms, 160 k-points) to 1.9 min (24 atoms, 96 k-points) on 16 vCPUs (Intel Xeon), summing to 8.5 min.", "r²SCAN relaxation, 4 runs (spin-polarised): from 46 s (12 atoms, 432 k-points, 2 steps) to 1.7 min (24 atoms, 45 k-points, 6 steps) on 16 vCPUs (Intel Xeon), summing to 4.7 min.", "r²SCAN single point with band energies, 2 runs (24 atoms, 72 k-points, spin-polarised): 1.7 min (bands at 24 k-points) and 3.5 min (bands at 109 k-points) on 16 vCPUs (Intel Xeon).", "Together these used 5.0 vCPU-hours."]}}